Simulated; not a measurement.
{"formula": "TlBeCl3", "space_group": "C2/m", "property": "relaxed structure and formation energy", "method": {"name": "r²SCAN+rVV10", "program": "our DFT code"}, "notes": ["A learned potential took the relaxation's first steps, and DFT finished it. No distortion of lower symmetry was looked for, except any that an order of spins or orbitals brings, so the crystal may be unstable against one.", "The values with spin–orbit coupling rest on a further run, with no atom moved. All the others leave it out. In our tests on six compounds, our DFT code and VASP differed by 0.01 eV per atom on average in the coupling's effect on the formation energy.", "The hull is built from a list of measured and predicted phases of these elements, in the same method. Most of those were relaxed by a learned potential and then loosely by DFT, which in a few left the potential's cell as it was.", "Without spin–orbit coupling, which lowers free atoms of Tl, Pb, Bi and Po, the cohesive energy is too high.", "A label such as Cl1 counts that element's sites, in the structure's order.", "The formation energy is relative to hcp Tl, hcp Be and Cl₂ molecules.", "Our list of phases has no other structure of this formula, so none was compared.", "Without spin–orbit coupling, the gap in r²SCAN+rVV10 of a halide of Tl or Pb is typically about 10% too narrow.", "With spin–orbit coupling a gap in r²SCAN+rVV10 is usually too narrow, so it needn't be nearer the real one than the gap without."], "values": {"formation_energy_eV_per_atom": -1.55, "energy_above_hull_meV_per_atom": 0, "cohesive_energy_eV_per_atom": 3.58, "band_gap_eV": 4.35, "gap_is_direct": true, "least_direct_gap_eV": 4.35, "density_g_per_cm3": 4.42, "volume_Å3_per_atom": 24.0, "magnetic_order": "none", "formation_energy_with_spin_orbit_eV_per_atom": -1.511, "band_gap_with_spin_orbit_eV": 3.98, "least_direct_gap_with_spin_orbit_eV": 3.98, "dimensions_of_bonding": 3, "is_polar": false, "nearest_neighbours_Å": {"Be–Cl": 1.98, "Tl–Cl": 3.21}, "neighbours": {"Tl": "10 Cl at 3.21 to 3.73 Å [3 more Cl at 4.45 to 4.55 Å]", "Be": "4 Cl (2 at 1.98 and 2 at 2.07 Å) [BeCl₄ tetrahedron, angles 98 to 113°]", "Cl1": "2 Be at 2.07 Å (82° apart) and 2 Tl at 3.31 and 3.73 Å", "Cl2": "1 Be at 1.98 Å and 4 Tl at 3.21 to 3.60 Å"}, "shortest_distances_of_other_pairs_Å": {"Be–Be": 2.73, "Tl–Be": 3.78}, "lowest_mixture_of_other_formulas": [{"formula": "Tl2BeCl4", "space_group": "P2_1/m", "share_of_atoms": 0.7, "formation_energy_eV_per_atom": -1.476, "structure_is_from": "Alexandria"}, {"formula": "BeCl2", "space_group": "I4_1/acd", "share_of_atoms": 0.3, "formation_energy_eV_per_atom": -1.707, "structure_is_from": "the Materials Project"}], "energy_above_that_mixture_meV_per_atom": -4}, "structure": {"cell": {"a": 10.615, "b": 8.752, "c": 5.171, "beta": 91.94}, "sites": [["Tl", "4i", 0.1729, 0, 0.7498], ["Be", "4g", 0, 0.3441, 0], ["Cl", "4i", 0.3979, 0, 0.2103], ["Cl", "8j", 0.113, 0.2191, 0.2271]], "relaxed_in": "r²SCAN+rVV10", "before_relaxation": {"source": "a calculated one from the Open Quantum Materials Database", "space_group": "C2/m", "cell": {"a": 11.108, "b": 8.802, "c": 5.421, "beta": 94.47}, "sites": [["Tl", "4i", 0.1754, 0, 0.7733], ["Be", "4g", 0, 0.3439, 0], ["Cl", "4i", 0.4066, 0, 0.2006], ["Cl", "8j", 0.1131, 0.2198, 0.2182]]}}, "notes_on_the_results": {"notes": ["Through its 10 Cl, Tl shares faces with 4 Tl, edges with 4 Tl and 4 Be, and corners with 4 Tl and 4 Be. Through its 4 Cl, Be shares edges with 4 Tl and 1 Be, and corners with 4 Tl.", "The relaxed crystal is itself among the listed phases, one from OQMD.", "No moments survive from a start with parallel spins.", "The band gap is direct, at the zone-boundary point k = (1, 0, 0). Here k is in the reciprocal axes of the conventional cell."], "on_the_method": {"known_error": "On compounds with a large volume per atom in our tests, it missed measured formation enthalpies by 0.06 eV per atom and volumes by 1.7% on average. Its competing phases and elements may have used any of our builds. Put on one zero, their energies agreed within 0.13 meV per atom in nine of ten, but about one magnetic run in fifty ended in another state."}}, "run_times": {"relaxation_and_ground_state": ["The learned potential PET-MAD, first guess at the structure, which DFT may not use (10 atoms): 15 s on 4 vCPUs (AMD EPYC).", "Our DFT code, r²SCAN+rVV10 single point, 2 runs (10 atoms): 7 s (30 k-points) and 18 s (48 k-points, spin-polarised) on 4 vCPUs (Intel Xeon).", "Our DFT code, r²SCAN+rVV10 relaxation, 2 runs (10 atoms): 8 s (48 k-points, 8 steps) and 9 s (180 k-points, 2 steps) on 16 vCPUs (Intel Xeon).", "Our DFT code, r²SCAN+rVV10 single point with band energies (10 atoms, 48 k-points, bands at 87 k-points): 8 s on 16 vCPUs (Intel Xeon).", "Our DFT code, r²SCAN+rVV10 single point with band energies (10 atoms, 48 k-points, bands at 5 k-points): 7 s on 4 vCPUs (Intel Xeon).", "Our DFT code, r²SCAN+rVV10+SOC single point with band energies, 2 runs (10 atoms, 30 k-points): 7 s (bands at 11 k-points) and 9 s (with a search for the band edges over many further k-points) on 16 vCPUs (Intel Xeon).", "Together these used 14 vCPU-minutes."]}}